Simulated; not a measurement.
{"formula": "Cu2NbV3(PO4)6", "space_group": "P1", "property": "magnetic ground state among collinear orders", "method": {"name": "r²SCAN+U (U = 1 eV on V)", "program": "dft", "known_error": "On oxides and halides with a U in our tests, it told rightly whether a magnet has a net moment or is an antiferromagnet in 158 of 184, missed measured ordered moments by 0.3 μB on average, and gave an order to 10 of 11 that really have none. Its competing phases and elements may have used any of our builds. Put on one zero, their energies agreed within 0.13 meV per atom in nine of ten, but about one magnetic run in fifty ended in another state."}, "notes": ["The moments are spins alone, and a site's is that within a sphere whose radius is about 0.4 of its atom's shortest bond.", "A label such as Cu1 counts that element's sites, in the structure's order.", "r²SCAN binds monovalent Cu in oxides too weakly against divalent Cu and the metal, by about 0.1 eV for each Cu atom in our test against measurement. So it makes Cu₂O unstable against CuO and Cu, though the real one is stable.", "With a U, an order of the d orbitals can distort a crystal far more than it really does."], "caution": "Some of these results are doubtful; see the notes after them.", "structure": {"cell": {"a": 8.585, "b": 8.617, "c": 8.657, "alpha": 90.51, "beta": 119.05, "gamma": 119.74}, "sites": [["Cu", "1a", 0, 0, 0], ["Cu", "1a", 0.0927, 0.7482, 0.4131], ["Nb", "1a", 0.2246, 0.6909, 0.9421], ["V", "1a", 0.2262, 0.2004, 0.4535], ["V", "1a", 0.6447, 0.419, 0.0989], ["V", "1a", 0.6535, 0.9273, 0.6], ["P", "1a", 0.1578, 0.297, 0.7904], ["P", "1a", 0.1582, 0.5259, 0.2832], ["P", "1a", 0.4419, 0.0248, 0.7706], ["P", "1a", 0.4509, 0.1035, 0.2788], ["P", "1a", 0.7239, 0.5938, 0.7828], ["P", "1a", 0.7367, 0.8203, 0.2783], ["O", "1a", 0.1167, 0.4553, 0.7806], ["O", "1a", 0.158, 0.5606, 0.1103], ["O", "1a", 0.1597, 0.2537, 0.6227], ["O", "1a", 0.1757, 0.3637, 0.3126], ["O", "1a", 0.2565, 0.1006, 0.2569], ["O", "1a", 0.278, 0.0113, 0.57], ["O", "1a", 0.2927, 0.8323, 0.7841], ["O", "1a", 0.3318, 0.7147, 0.4509], ["O", "1a", 0.341, 0.9318, 0.1138], ["O", "1a", 0.3706, 0.3756, 0.9789], ["O", "1a", 0.5169, 0.7443, 0.0911], ["O", "1a", 0.5248, 0.1887, 0.9184], ["O", "1a", 0.5352, 0.4205, 0.6146], ["O", "1a", 0.5844, 0.0887, 0.4645], ["O", "1a", 0.5957, 0.2862, 0.2597], ["O", "1a", 0.623, 0.0246, 0.7814], ["O", "1a", 0.7188, 0.8529, 0.4394], ["O", "1a", 0.7318, 0.7771, 0.7713], ["O", "1a", 0.7377, 0.5693, 0.9632], ["O", "1a", 0.7883, 0.6683, 0.2912], ["O", "1a", 0.9117, 0.9928, 0.2745], ["O", "1a", 0.9364, 0.6396, 0.8089], ["O", "1a", 0.9522, 0.4918, 0.2616], ["O", "1a", 0.9798, 0.1241, 0.795]], "relaxed_in": "r²SCAN+U (U = 1 eV on V)", "starting_structure": "a calculated one from the Materials Project"}, "values": {"magnetic_order": "ferrimagnetic", "kind_of_order_is_decided_in_this_method": true, "net_moment_μB_per_formula_unit": 4.0, "magnetisation_T": 0.1, "site_moments_μB": {"Cu1": -0.34, "Cu2": -0.59, "V1": 1.47, "V2": 1.16, "V3": 1.48, "O6": -0.04, "O23": -0.07, "O20": -0.05, "O8": -0.07, "O19": -0.04}, "list_of_orders": [{"order": "the ground state's order (spins opposed in all of the Cu2–V2 pairs at 3.02 Å, none of the V1–V2 pairs at 4.61 Å, none of the V1–V3 pairs at 5.09 Å and none at 5.18 Å)", "energy_meV_per_magnetic_atom": 0}, {"order": "spins opposed in all of the Cu2–V2 pairs at 3.02 Å, none of the V1–V2 pairs at 4.61 Å, all of the V1–V3 pairs at 5.09 Å and none at 5.18 Å", "energy_meV_per_magnetic_atom": 1.7}, {"order": "spins opposed in all of the Cu2–V2 pairs at 3.02 Å, all of the V1–V2 pairs at 4.61 Å, none of the V1–V3 pairs at 5.09 Å and none at 5.18 Å", "energy_meV_per_magnetic_atom": 4.6}, {"order": "the ground state's order (spins opposed in all of the Cu2–V2 pairs at 3.02 Å, none of the V1–V2 pairs at 4.61 Å, none of the V1–V3 pairs at 5.09 Å and none at 5.18 Å) with other moments on Cu", "energy_meV_per_magnetic_atom": 15.2}]}, "ground_state": {"method": "r²SCAN+U", "program": "dft", "energy_above_hull_meV_per_atom": 23}, "notes_on_the_results": {"notes": ["By their coarse meshes of k-points, the list's energies can be several meV off.", "The crystal's relaxation moved far from the starting structure.", "The crystal's relaxation began in space group R3 with 36 atoms in the primitive cell, and didn't keep that symmetry.", "Spins are opposed in all of the Cu2–V2 pairs at 3.02 Å and in all of the Cu2–V1 pairs at 3.43 Å.", "This is the lowest state found from 37 collinear starts. The list's distances and energies, per magnetic atom, are from rougher runs with fewer k-points, on the structure relaxed from parallel spins. Some spins of a parallel start turned over by themselves, so there is no relaxed parallel state to compare with. The list leaves out further states, from +4.6 up. The atoms that count as magnetic here are half of the Cu and all of the V.", "The electrons with a U may settle in several states, and this is the lowest that a search found in this cell. The orbitals with a U have less symmetry than the starting structure, and the atoms were free to follow. A run that starts from free atoms' orbitals, with high parallel spins, ends instead in a metal. That lies 8 meV per atom above the lowest state that a search of the orbitals finds, with both on a starting guess that a learned potential had relaxed and DFT hadn't.", "The crystal has moments on Cu, which has no U, and in our tests on such compounds so narrow a gap in r²SCAN+U was typically a seventh of HSE06's."]}}